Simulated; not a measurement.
{"formula": "Ba2As2S5", "space_group": "Pca2_1", "property": "refractive index and optical absorption", "method": {"name": "r²SCAN+rVV10 by independent particles, moved to HSE06's gap, without excitons, local fields, phonons or spin–orbit coupling", "program": "dft", "known_error": "In our tests on 54 crystals with direct gaps over 1.2 eV, it missed the refractive index measured below the gap by 3% on average, while Abbe numbers were about a quarter too high, and absorption near the edge was often only half the measured."}, "notes": ["Local fields, which are strong in a molecule or a molecular ion, would lower the index most along its bonds, and can halve the birefringence.", "The onsets share the error of HSE06's gap. In our tests on 150 semiconductors to which it gave 1 to 4 eV, HSE06 missed the measured gap by 0.3 eV on average, and was up to about 1 eV too narrow in ionic ones.", "Coordinates of k are in the reciprocal axes of the conventional cell.", "The remaining notes are on the crystal's structure and ground state.", "The gap in r²SCAN+rVV10 is typically 20 to 30% too narrow, by our tests."], "caution": "Some of these results are doubtful; see the notes after them.", "structure": {"cell": {"a": 17.268, "b": 9.254, "c": 11.926}, "sites": [["Ba", "4a", 0.0734, 0.0032, 0], ["Ba", "4a", 0.0751, 0.5061, 0.0117], ["Ba", "4a", 0.1756, 0.5007, 0.346], ["Ba", "4a", 0.1777, 0.9878, 0.3533], ["As", "4a", 0.0062, 0.7211, 0.274], ["As", "4a", 0.1269, 0.1415, 0.66], ["As", "4a", 0.13, 0.7728, 0.7016], ["As", "4a", 0.2403, 0.2731, 0.0832], ["S", "4a", 0.0042, 0.5171, 0.7626], ["S", "4a", 0.0385, 0.9518, 0.7289], ["S", "4a", 0.052, 0.7482, 0.4505], ["S", "4a", 0.0734, 0.2093, 0.4968], ["S", "4a", 0.1168, 0.7615, 0.1789], ["S", "4a", 0.1317, 0.2359, 0.1785], ["S", "4a", 0.1811, 0.7553, 0.8738], ["S", "4a", 0.1968, 0.2462, 0.9045], ["S", "4a", 0.2124, 0.9464, 0.6192], ["S", "4a", 0.2427, 0.508, 0.5968]], "relaxed_in": "r²SCAN+rVV10", "starting_structure": "a measured one from the Crystallography Open Database"}, "values": {"refractive_index_at_long_wavelengths": 2.56, "electronic_permittivity": 6.54, "refractive_index_at_589_nm": 2.98, "refractive_index_at_589_nm_by_polarisation": {"along a": 3.17, "along b": 2.94, "along c": 2.8}, "birefringence_at_long_wavelengths": 0.074, "birefringence_at_589_nm": 0.37, "abbe_number": null, "onset_of_direct_absorption_at_1_per_μm_eV": 2.04, "onset_above_band_gap_eV": 0.03, "onset_of_direct_absorption_at_10_per_μm_eV": 2.4, "direct_absorption_at_589_nm_per_μm": 2.1, "efficiency_of_an_ideal_solar_cell_0.5_μm_thick_by_direct_absorption_percent": 21.3}, "ground_state": {"method": "r²SCAN+rVV10", "program": "dft", "energy_above_hull_meV_per_atom": 0, "magnetic_order": "none"}, "notes_on_the_results": {"notes": ["Every transition is moved up by 0.49 eV, which makes the least direct gap 2.01 eV, as in HSE06. That is also its band gap.", "The transition across r²SCAN+rVV10's least direct gap, at a point near k = (0, 0.5, 0.47), is allowed: its Kane energy 2|p|²/m is 1.23 eV, as a mean over polarisations (3.0 along a, 0.00 along b and 0.66 along c). Several states lie at each end, and the Kane energy is summed over those at one end.", "Some polarisation reaches 1 per μm at 2.02 eV, and at 2.25 eV all of them do, a spread of 0.23 eV. By axis, it is first reached at 2.02 eV along a, 2.25 eV along b and 2.07 eV along c.", "Up to 9 eV, the mean ε₂, smoothed by 0.1 eV, has a peak of 9.0 at 6.8 eV.", "Light of 589 nm lies above the direct gap, so the index there is the real part of a complex one, which we haven't tested and which can change fast with the wavelength. The mean index rises by 0.1847 from 656 to 486 nm, for an Abbe number of 10.7, which doesn't count, since the crystal absorbs at or near those wavelengths.", "Sunlight (AM1.5G) offers 14.4 mA/cm² above the band gap of 2.01 eV, of which a film 500 nm thick on a mirror, with no reflection at its front, absorbs 13.5. With only the radiative loss of a perfect absorber with that gap, a film's efficiency would be 21.3%."]}, "run_times": {"this_property": ["HSE06 single point with band energies (72 atoms, 4 k-points, bands at 3 k-points): 2.7 min on 32 vCPUs (AMD EPYC).", "r²SCAN+rVV10 single point with independent-particle optics (72 atoms, 12 k-points, 740 bands, k·p interpolation between the k-points): 5.0 min on 16 vCPUs (AMD EPYC).", "r²SCAN+rVV10 single point with independent-particle optics (72 atoms, 12 k-points, 1 k-point for the optics, 206 empty bands): 3.9 min on 16 vCPUs (AMD EPYC).", "Together these used 3.8 vCPU-hours."]}}